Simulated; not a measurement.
{"material": "amorphous SiO₂/largely crystalline HfO₂ with an oxide layer of 50% Eu and 50% La", "family": "dipole layers between amorphous silica and largely crystalline hafnia", "design": {"dopant": "La", "codopant": "Eu", "share": 50}, "added_cations_1e14_per_cm2": {"Eu": 3.63, "La": 3.63}, "method": "Learned potentials made this structure. NEP89 quenched the two films, and PET-MAD relaxed them, and then, with every mass set to 25 u, melted the middle of the stack at 5000 K, held it at 3200 K for 4.5 ps, cooled it to 1400 K in 9 ps and then to 100 K, and relaxed it. r²SCAN in VASP at 420 eV (PAW, Γ point, dipole correction) then relaxed it for up to 12 steps, towards 0.12 eV/Å. Atoms tagged 0 stayed where the potentials put them, and those tagged 2 moved as one body. A threshold shift is the vacuum step of a blank, which is the same stack with a layer of HfO₂, less this stack's. The learned potential is poor for open 4f shells, so it melted Y in place of Eu, and only the DFT relaxation tells the two apart. There Eu is trivalent, with its 4f electrons held in the core, so their levels are left out of the gap. Our DFT code has no PAW file of Eu, Gd or Yb with 4f in the core, so VASP calculated these cells. The undoped ones are our DFT code's.", "check_against_measurements": "This method missed its check: for six elements, differences between mean shifts were 0.32 V off, where 0.25 was allowed and predicting no change gives 0.44. That supports a large change's direction, and not its size. The other quantities are unchecked. No measured shift was compared for Eu.", "limits": "There is no silicon channel, gate metal or fixed charge, and the layer was put at the interface by hand. The potentials have no explicit long-range electrostatics. PET-MAD's energies favour large dipoles more than r²SCAN's do, so it probably exaggerates differences between layers. The slab's free faces can set its gap. The melt's height is fixed by an assumed volume for each oxide, which the added thickness mostly repeats.", "note": "This is one small glass. Its step scatters from glass to glass by 0.6 to 1.2 V, depending on the layer, so only the mean of many is a prediction. A state's shares are of its weight inside VASP's PAW spheres, and another division would give other shares.", "zero_of_the_shifts": "The blank only adds HfO₂ to HfO₂, which should shift nothing, yet its vacuum step lies 0.26 ± 0.05 V from that of the stack with no layer, for an unknown cause. So the zero of these shifts is unsure by about that much, and those from the blank were mostly more negative than the measured ones.", "threshold_shift_of_all_cells_V": {"mean": -0.536, "standard_error": 0.068, "cells": 127, "mean_from_the_stack_with_no_layer": -0.275}, "r2SCAN": {"vacuum_step_hafnia_less_silica_eV": -0.916, "slab_gap_eV": 3.736, "highest_filled_state_shares": {"Si": 0.0, "O": 0.92, "Hf": 0.03, "Eu": 0.01, "La": 0.03}, "lowest_empty_state_shares": {"Si": 0.0, "O": 0.14, "Hf": 0.85, "Eu": 0.0, "La": 0.0}, "threshold_shift_V": -0.863, "largest_force_left_eV_per_angstrom": 0.571, "dopants": {"Eu": {"effective_coordination_number": 6.08, "oxygen_bond_angstrom": 2.32, "share_of_its_oxygens_on_Si": 0.63, "share_of_its_oxygens_on_Hf": 0.53}, "La": {"effective_coordination_number": 4.56, "oxygen_bond_angstrom": 2.38, "share_of_its_oxygens_on_Si": 0.56, "share_of_its_oxygens_on_Hf": 0.61}}, "Si_O_Si_bridges": 39, "oxygens_on_one_Si": 18, "O_O_bonds": 0}, "structure_from_the_learned_potentials": {"cell_angstrom": [10.5, 10.5, 29.0], "elements": "Si O O Si O O O O O O O O O O Si O O O O Si O Si O Si O O O Si O O Si O Si Si O O O O O Si O O Si Si Si Si Si O O O O O O Si Si O O O Si Si Si Si O O O O O O Si Si O O O O O Hf O O Hf Hf O O O Hf Hf O Hf O Hf O O Hf O O O O O O O O O O Hf Hf O Hf O Hf Hf Hf O O Hf O O O O O O O O Hf O O O O O O Hf O O Hf O Hf Hf O Hf O Hf Hf Hf O O O O O O Eu O Eu O O O La La La O O Eu Eu O La O O", "tags": "01100000110010110111111101010010011001101110101111100110110000110000011012222112121222122211122222122121112111112111221112112121122211112221212211111111111111111111", "positions_angstrom": [[5.218, 5.362, 7.79], [0.814, 6.355, 11.833], [8.565, 5.695, 9.745], [4.324, 3.213, 5.901], [1.137, 1.319, 5.717], [6.629, 0.207, 5.919], [0.399, 10.289, 7.871], [4.559, 6.758, 7.231], [6.516, 7.408, 14.035], [2.804, 1.64, 12.209], [2.836, 3.386, 5.259], [2.194, 7.564, 6.447], [0.512, 8.393, 10.032], [7.838, 1.337, 8.037], [1.183, 3.565, 8.959], [0.964, 5.213, 8.999], [4.456, 1.588, 6.03], [8.789, 9.366, 8.957], [6.769, 6.155, 11.66], [10.368, 8.681, 14.25], [5.718, 5.553, 9.325], [3.213, 9.285, 9.985], [2.371, 0.201, 10.023], [7.794, 3.582, 14.534], [0.028, 6.51, 5.298], [6.885, 0.44, 10.173], [10.154, 7.907, 7.452], [1.118, 7.864, 11.478], [5.563, 3.87, 5.025], [4.366, 4.037, 7.324], [2.928, 1.632, 10.581], [4.326, 9.26, 6.078], [7.028, 4.199, 5.727], [9.779, 5.056, 8.901], [6.542, 3.279, 15.508], [3.38, 8.829, 8.443], [7.637, 2.713, 5.935], [4.702, 9.699, 10.507], [7.97, 2.374, 13.43], [1.472, 2.885, 5.996], [8.903, 2.786, 18.118], [5.176, 5.113, 13.636], [6.462, 5.972, 13.278], [0.607, 7.782, 6.129], [9.069, 1.247, 17.509], [0.201, 0.11, 6.25], [8.289, 0.366, 9.312], [7.17, 3.71, 10.609], [0.668, 8.737, 12.807], [7.813, 5.039, 13.784], [2.697, 8.283, 11.166], [1.792, 2.91, 7.587], [9.182, 0.542, 5.938], [7.01, 5.262, 10.326], [5.372, 0.443, 9.66], [9.522, 5.233, 7.348], [4.487, 1.742, 10.121], [2.056, 2.911, 10.128], [10.381, 8.952, 8.684], [7.81, 1.194, 6.435], [5.103, 0.162, 6.471], [3.623, 8.076, 7.018], [10.02, 3.421, 9.293], [9.376, 0.949, 10.308], [5.194, 0.178, 8.079], [0.514, 9.245, 5.414], [6.644, 5.122, 7.022], [0.252, 3.848, 5.522], [9.777, 5.136, 5.761], [1.686, 2.331, 13.234], [7.998, 0.841, 16.373], [8.309, 4.967, 5.039], [0.812, 8.91, 15.556], [5.506, 8.45, 22.15], [5.507, 5.731, 21.966], [2.009, 6.985, 23.548], [2.008, 5.732, 21.966], [3.803, 1.615, 19.811], [9.083, 5.659, 19.707], [5.504, 1.73, 23.539], [7.065, 9.553, 20.252], [3.754, 0.437, 23.904], [3.942, 9.657, 20.37], [7.255, 9.567, 22.436], [0.256, 4.322, 22.454], [2.003, 3.205, 22.157], [1.95, 6.406, 19.756], [7.253, 2.877, 23.973], [9.003, 1.73, 23.542], [9.006, 3.208, 22.161], [5.605, 8.333, 17.913], [5.879, 1.394, 16.066], [6.773, 2.025, 19.925], [7.255, 8.131, 23.97], [1.999, 0.481, 21.953], [9.01, 5.736, 21.972], [9.003, 0.483, 21.953], [2.008, 8.452, 22.15], [6.013, 5.712, 18.893], [0.254, 2.876, 23.975], [5.504, 0.479, 21.952], [7.859, 7.255, 19.878], [3.756, 4.32, 22.446], [2.117, 0.195, 19.808], [0.349, 9.677, 20.324], [5.778, 7.481, 19.668], [3.758, 8.133, 23.969], [2.84, 3.112, 18.791], [5.648, 3.927, 19.531], [8.775, 2.384, 20.12], [4.097, 1.45, 15.163], [8.988, 0.499, 18.955], [5.507, 6.983, 23.549], [3.875, 6.467, 16.327], [3.739, 7.195, 19.478], [1.267, 1.868, 19.185], [7.253, 0.435, 23.909], [3.759, 5.688, 23.921], [3.558, 9.284, 15.654], [0.019, 7.056, 20.028], [1.357, 1.087, 14.242], [3.757, 9.568, 22.432], [3.824, 4.321, 20.301], [9.202, 8.477, 17.636], [7.257, 5.688, 23.926], [2.272, 2.87, 16.858], [9.007, 8.454, 22.158], [1.706, 4.799, 18.693], [9.085, 8.91, 19.565], [5.506, 3.204, 22.154], [0.264, 5.689, 23.929], [2.003, 1.73, 23.541], [7.611, 4.234, 20.333], [5.478, 0.426, 19.726], [3.612, 8.085, 17.325], [5.537, 0.555, 17.768], [0.258, 9.57, 22.434], [0.251, 0.435, 23.909], [9.009, 6.987, 23.554], [0.14, 7.177, 16.729], [7.256, 4.322, 22.451], [2.536, 9.924, 18.05], [3.754, 2.877, 23.97], [0.261, 8.133, 23.968], [9.551, 5.69, 17.754], [0.908, 5.509, 15.81], [6.152, 10.332, 14.811], [2.175, 0.635, 16.294], [9.681, 7.249, 14.706], [8.824, 2.636, 11.33], [0.171, 2.68, 12.657], [2.164, 3.718, 13.876], [10.458, 1.287, 16.666], [4.218, 10.016, 13.772], [0.15, 5.169, 13.696], [3.969, 4.417, 15.472], [4.751, 3.355, 17.866], [10.203, 4.008, 20.281], [0.225, 3.836, 17.117], [9.615, 1.282, 14.528], [9.125, 9.711, 14.211], [7.363, 8.623, 15.724], [9.288, 3.516, 15.264], [1.685, 7.413, 17.938]]}, "structure_after_r2SCAN": {"cell_angstrom": [10.5, 10.5, 29.0], "elements": "Si O O Si O O O O O O O O O O Si O O O O Si O Si O Si O O O Si O O Si O Si Si O O O O O Si O O Si Si Si Si Si O O O O O O Si Si O O O Si Si Si Si O O O O O O Si Si O O O O O Hf O O Hf Hf O O O Hf Hf O Hf O Hf O O Hf O O O O O O O O O O Hf Hf O Hf O Hf Hf Hf O O Hf O O O O O O O O Hf O O O O O O Hf O O Hf O Hf Hf O Hf O Hf Hf Hf O O O O O O Eu O Eu O O O La La La O O Eu Eu O La O O", "tags": "01100000110010110111111101010010011001101110101111100110110000110000011012222112121222122211122222122121112111112111221112112121122211112221212211111111111111111111", "positions_angstrom": [[5.218, 5.362, 7.79], [0.969, 6.274, 11.672], [8.664, 5.783, 9.72], [4.324, 3.213, 5.901], [1.137, 1.319, 5.717], [6.629, 0.207, 5.919], [0.399, 10.289, 7.871], [4.559, 6.758, 7.231], [6.749, 7.624, 13.94], [3.032, 1.719, 12.126], [2.836, 3.386, 5.259], [2.194, 7.564, 6.447], [0.552, 8.393, 10.0], [7.838, 1.337, 8.037], [1.265, 3.642, 8.94], [1.061, 5.29, 8.895], [4.456, 1.588, 6.03], [8.796, 9.374, 8.966], [6.908, 6.358, 11.573], [10.685, 8.635, 14.247], [5.755, 5.613, 9.304], [3.266, 9.329, 9.969], [2.458, 0.262, 9.997], [8.054, 3.727, 14.449], [0.028, 6.51, 5.298], [6.928, 0.45, 10.176], [10.154, 7.907, 7.452], [1.226, 7.805, 11.389], [5.563, 3.87, 5.025], [4.366, 4.037, 7.324], [3.046, 1.703, 10.518], [4.326, 9.26, 6.078], [7.028, 4.199, 5.727], [9.874, 5.13, 8.883], [6.807, 3.37, 15.407], [3.38, 8.829, 8.443], [7.637, 2.713, 5.935], [4.757, 9.744, 10.506], [8.183, 2.51, 13.346], [1.472, 2.885, 5.996], [9.421, 2.767, 18.08], [5.362, 5.343, 13.545], [6.674, 6.166, 13.199], [0.607, 7.782, 6.129], [9.544, 1.241, 17.441], [0.201, 0.11, 6.25], [8.328, 0.385, 9.321], [7.228, 3.837, 10.601], [0.804, 8.633, 12.735], [7.998, 5.191, 13.693], [2.78, 8.254, 11.073], [1.792, 2.91, 7.587], [9.182, 0.542, 5.938], [7.078, 5.382, 10.29], [5.427, 0.477, 9.639], [9.522, 5.233, 7.348], [4.584, 1.817, 10.008], [2.181, 2.997, 10.075], [10.381, 8.952, 8.684], [7.81, 1.194, 6.435], [5.103, 0.162, 6.471], [3.623, 8.076, 7.018], [10.12, 3.503, 9.302], [9.419, 0.954, 10.316], [5.194, 0.178, 8.079], [0.514, 9.245, 5.414], [6.644, 5.122, 7.022], [0.252, 3.848, 5.522], [9.777, 5.136, 5.761], [1.919, 2.334, 13.164], [8.383, 0.967, 16.362], [8.309, 4.967, 5.039], [1.274, 8.846, 15.439], [6.081, 8.314, 21.98], [6.082, 5.595, 21.796], [2.585, 6.85, 23.377], [2.584, 5.596, 21.796], [4.356, 1.432, 19.65], [9.611, 5.549, 19.593], [6.079, 1.594, 23.369], [7.646, 9.451, 20.123], [4.33, 0.301, 23.734], [4.501, 9.501, 20.218], [7.83, 9.432, 22.266], [0.832, 4.187, 22.283], [2.579, 3.069, 21.987], [2.463, 6.284, 19.602], [7.828, 2.742, 23.803], [9.578, 1.594, 23.371], [9.581, 3.073, 21.99], [6.148, 8.145, 17.84], [6.249, 1.444, 16.063], [7.331, 1.86, 19.771], [7.83, 7.996, 23.799], [2.575, 0.346, 21.782], [9.585, 5.6, 21.802], [9.578, 0.347, 21.782], [2.583, 8.316, 21.979], [6.56, 5.512, 18.754], [0.829, 2.741, 23.805], [6.08, 0.343, 21.781], [8.383, 7.126, 19.769], [4.331, 4.184, 22.276], [2.681, 0.056, 19.654], [0.907, 9.557, 20.178], [6.304, 7.242, 19.565], [4.333, 7.998, 23.798], [3.395, 2.94, 18.651], [6.226, 3.713, 19.365], [9.327, 2.262, 20.014], [4.548, 1.295, 15.06], [9.543, 0.422, 18.846], [6.082, 6.848, 23.378], [4.375, 6.301, 16.354], [4.269, 7.032, 19.399], [1.83, 1.728, 19.049], [7.828, 0.3, 23.738], [4.334, 5.553, 23.75], [4.129, 9.067, 15.533], [0.54, 6.952, 19.891], [1.569, 1.072, 14.119], [4.332, 9.433, 22.262], [4.433, 4.112, 20.138], [9.692, 8.422, 17.55], [7.832, 5.553, 23.756], [2.823, 2.743, 16.739], [9.582, 8.319, 21.988], [2.297, 4.652, 18.579], [9.615, 8.805, 19.474], [6.082, 3.068, 21.984], [0.839, 5.554, 23.759], [2.578, 1.594, 23.37], [8.16, 4.091, 20.204], [6.034, 0.246, 19.583], [4.135, 7.959, 17.251], [6.049, 0.32, 17.633], [0.833, 9.434, 22.264], [0.826, 0.3, 23.739], [9.584, 6.851, 23.384], [0.627, 7.122, 16.652], [7.831, 4.187, 22.281], [3.051, 9.772, 17.91], [4.329, 2.742, 23.799], [0.836, 7.997, 23.798], [10.085, 5.646, 17.658], [1.416, 5.521, 15.69], [6.741, 10.404, 14.791], [2.608, 0.456, 16.075], [10.01, 7.213, 14.759], [8.999, 2.8, 11.248], [0.426, 2.75, 12.565], [2.42, 3.687, 13.864], [10.878, 1.305, 16.524], [4.984, 9.765, 13.669], [0.482, 5.167, 13.639], [4.318, 4.35, 15.334], [5.359, 3.041, 17.706], [10.776, 3.917, 20.149], [0.765, 3.763, 16.982], [9.825, 1.308, 14.423], [9.443, 9.656, 14.303], [7.753, 8.622, 15.839], [9.553, 3.663, 15.153], [2.204, 7.301, 17.829]]}, "run_times": ["melt and quench of 2 cells with the learned potential PET-MAD, 64 runs (164 atoms): 2,066 to 4,894 s each on 4 vCPUs (AMD EPYC, Intel Xeon).", "r²SCAN relaxation in VASP, 127 runs (164 atoms): 2,316 to 6,812 s each on 16 vCPUs (AMD EPYC, Intel Xeon).", "HSE06 single point in VASP, 4 runs (164 atoms): 1,960 to 2,099 s each on 16 vCPUs (AMD EPYC)."]}